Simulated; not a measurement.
{"formula": "SrZn(OH)4·H2O", "space_group": "P-1", "property": "a calculation that gave no result", "of": {"calculation": "a search for hops in a learned potential", "settings": {"ion": "Zn", "by": "vacancy"}}, "method": {"name": "a search for hops in a learned potential, for the crystal as relaxed in r²SCAN", "program": "UPET 0.3.1, and the DFT code"}, "notes": ["The remaining notes are on the crystal's structure and ground state.", "The gap in r²SCAN is typically 20 to 30% too narrow, by our tests."], "structure": {"cell": {"a": 6.166, "b": 6.324, "c": 7.764, "alpha": 74.98, "beta": 65.69, "gamma": 71.86}, "sites": [["Sr", "2i", 0.058, 0.4071, 0.2523], ["Zn", "2i", 0.4049, 0.7608, 0.23], ["O", "2i", 0.1771, 0.7861, 0.106], ["O", "2i", 0.1829, 0.8961, 0.7098], ["O", "2i", 0.247, 0.3256, 0.9091], ["O", "2i", 0.2805, 0.5144, 0.4307], ["O", "2i", 0.3341, 0.0324, 0.3393], ["H", "2i", 0.0511, 0.017, 0.7782], ["H", "2i", 0.1813, 0.1985, 0.9255], ["H", "2i", 0.236, 0.8129, 0.9682], ["H", "2i", 0.234, 0.9575, 0.5692], ["H", "2i", 0.4194, 0.3987, 0.4448], ["H", "2i", 0.49, 0.0598, 0.3182]], "relaxed_in": "r²SCAN", "starting_structure": "a calculated one from the Materials Project"}, "ground_state": {"method": "r²SCAN", "program": "dft", "energy_above_hull_meV_per_atom": 0, "magnetic_order": "none"}, "notes_on_the_results": {"notes": ["No barrier is given for Zn by vacancies, since the search in the learned potential failed to reach the saddle of a hop that may decide the barrier, and a second search, in PET-OMat, gave no sound path either. So DFT had no sound path to calculate. The search ran in the learned potential PET-MAD, in a supercell of 104 atoms that repeats every 10.0 Å, with the crystal's lattice held. The vacancy and its saddles were then relaxed again in a cell of 312 atoms (14.6 Å), whose energies are given. The potential has no notion of charge. The vacancy is on a single site (2 atoms of H have moved up to 1.7 Å). Energies are counted from the vacancy's lowest form. The lowest hops are one of 4.05 Å, with its saddle at 1.28 eV; one of 5.03 Å, at 1.49 eV; one of 6.26 Å, at 1.93 eV; one of 4.93 Å, at 2.24 eV in the smaller cell; one of 6.40 Å, at 2.39 eV in the smaller cell. A saddle that is given only for the smaller cell couldn't be followed into the larger. Of 11 candidate hops, 6 were followed to a saddle. As the potential relaxes them, without DFT, the hops that it followed to a saddle cross the crystal along b at 1.49 eV, which is at best an upper limit. That figure doesn't count as a value. Halfway along, and roughly relaxed by the potential in the smaller cell, one hop whose saddle wasn't reached lies at 2.98 eV. The search broke down there, so that is no result. Its band had its highest image at 3.20 eV when given up, which is no result either. The search was then repeated with PET-OMat as the potential. As the potential relaxes them, without DFT, the hops that it followed to a saddle cross the crystal along b at 1.36 eV, which is at best an upper limit. That figure doesn't count as a value. Halfway along, and roughly relaxed by the potential in the smaller cell, one hop whose saddle wasn't reached lies at 3.17 eV. The search broke down there, so that is no result. Every barrier, place, length and energy here, but the perfect crystal's, comes from structures that the learned potential relaxed and DFT didn't. Fixed settings of the search for hops, unless a run says otherwise: BFGS relaxes the defect's forms to 0.015 eV/Å or for 150 steps, whichever comes first. Each hop is first relaxed halfway along, in up to 5 of the roomiest ways past the atoms in between. Only hops that may bear on a barrier, and a few more, get a band, by one of those ways. Another way gets one only if its middle lies below that band's top, so a lower way can be missed. A band starts with 5 to 9 images between its ends, and has springs of 1 eV/Å² and the improved tangent. FIRE moves it to 0.3 eV/Å or for 25 steps, and then, with its top image climbing and looser limits for the others, to 0.04 eV/Å or for 80 steps. A band that passes a resting place is split there. A top image that hasn't settled is then moved on its own, by BFGS. A hop is given up if its ends relax to other places, if over 0.12 eV/Å is left on its top image, or if an atom jumps over 2.2 Å between images. In a larger cell BFGS relaxes each form and saddle to 0.01 eV/Å or for 110 steps, with a saddle kept from moving along its unstable mode, or along its band if none is found. It counts as lost there if its fastest atom's distance to one of its 4 nearest neighbours changes by over 0.3 Å. Any band still running 120 minutes into the search is stopped, and so is any relaxation at 180 minutes. Fixed settings of the denser bands in PET-MAD: up to 12 hops that still have no saddle, and may decide the easiest path or the barrier that was asked for, get such bands from two starts, and keep the lower. Those have 7 to 35 images between their ends, whatever number the run has set, and springs of 5 eV/Å². FIRE moves them whole for up to 250 steps, and only then do their top images climb, by BFGS. They are given up 220 minutes into the search, and in this potential the search's other two limits on time are 180 minutes longer than usual. Within one search, any second potential only recalculates the energies, with no atom moved, and its figures aren't given here."]}, "run_times": {"this_calculation": ["The learned potential PET-MAD, relaxations and nudged elastic bands for a vacancy's hops, then single points of the smaller cell in PET-OMat (103 atoms, at least 6 paths, minima and saddles relaxed again with 311 atoms): 4.2 h on 16 vCPUs (AMD EPYC).", "The learned potential PET-OMat, relaxations and nudged elastic bands for a vacancy's hops, then single points of the smaller cell in PET-MAD (103 atoms, at least 4 paths, minima and saddles relaxed again with 311 atoms): 3.5 h on 16 vCPUs (AMD EPYC).", "Together these used 123 vCPU-hours."]}}